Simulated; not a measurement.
{"fragment": "Si3H8", "formula": "Si3H8", "covered_by": "Me-amd*, 5 in the cell, or 3.2 a nm²", "abbreviations": {"Me-amd": "N,N'-dimethylacetamidinate, C4H9N2"}, "face": "CoSi(100)", "about": "Part of a network of reactions for the thermal atomic layer deposition of CoSi on itself. The slab was cut from the crystal at rev-vdW-DF2's lattice (a = 4.419 Å), and is 7.5 Å thick, with its lowest 50% of atoms held and Co and Si outermost. In rev-vdW-DF2 it had the lowest surface energy, by only 1 to 3%, of 29 endings of 6 low-index faces that aren't polar, each in its smallest cell, at chemical potentials midway between those of the film's equilibria with its two neighbouring solids. In rev-vdW-DF2's tests of this slab with Cl, CO and an adatom, a finer k-mesh than the energies' moved an energy of adsorption by up to 0.008 eV (0.5%), a wider cell (where the site was the same) by 0.005 eV (0.3%), and more held layers by 0.01 eV (0.7%), where the percentages are of those energies' mean size. The clean slab has no moment in rev-vdW-DF2, but r²SCAN+rVV10 has a magnetic state that is 20 meV an atom lower, which isn't used.", "method": "Plane-wave PAW DFT in our DFT code. rev-vdW-DF2 made the structures and vibrations, from starts that learned potentials proposed, and r²SCAN+rVV10, optB88-vdW and RPBE are single points on those structures. optB88-vdW is close kin to rev-vdW-DF2, so their agreement shows little. RPBE has no dispersion, so it binds large fragments too weakly, to the slab and to each other. A star marks what is adsorbed. Energies are electronic, with no zero-point energy unless they say so. PET-MAD ran with D3 dispersion. The slab is Co64Si64, with its lowest 64 atoms held, in a cell of 1.56 nm² by 30 Å, with a dipole correction. Its k-mesh is 2×2 shifted for structures and 2×2 shifted for energies, which are extrapolated from a Gaussian smearing of 0.2 eV. Each energy had a search for lower electronic states. rev-vdW-DF2's also tested for a magnet, and the other methods have spin only where it found one. In a bond or a structure the slab's atoms are marked (s) and the layer's (l), and z is from the slab's highest atom under the layer alone. Atoms count as bonded within 1.22 times the sum of their covalent radii plus 0.1 Å, and hollows of different stacking aren't told apart. Wavenumbers are with the slab held still, so by the reduced mass the stretch of a bond to one of its atoms is too low, by up to about half where that atom is much the lighter. The layer is held still too, so the stretch of a heavy atom's bond to one of its light atoms can be several times too low. The layer's copies are spectators, and whatever the equation names is added to them. Every structure has that same count, which stay whole on the slab but are arranged anew, and its energy is taken against the layer alone, as its own search arranged it, which needn't be the lowest way. What is added can squeeze the spectators into the rest of a small cell, which can cost more than on a wide face at this coverage. Only a metal atom that is added, bare or in a complex, may bond to spectators, and not if one of its ligands is their like. Any other bond to one counts as another species, and so as another step. Whether such a layer would form, or last at a process's temperature, isn't tested here.", "the_layer_alone_in_rev-vdW-DF2": {"copies_by_their_bonds": {"N to 1 Co; N to 1 Si": 5}}, "known_errors": ["Against 9 binding energies of H, O and small molecules on Ru, Rh and Ir, derived from measurements, the mean absolute error was 0.33 eV (29% of the mean size) in rev-vdW-DF2, 0.49 (43%) in r²SCAN+rVV10, 0.33 (29%) in optB88-vdW and 0.29 (25%) in RPBE. In rev-vdW-DF2, all of them were too strong. RPBE's error is mostly that of NH₃ and two alkanes, which it binds too weakly or not at all. In rev-vdW-DF2, 7 differences between them of over 0.2 eV (0.61 on average) were 25% off, and 100% had the right sign. So rev-vdW-DF2 missed our pass mark (0.2 eV and 25%, with differences under 50% off and 85% right in sign). Trends between faces are barely tested. No measured case had a halogen, a precursor or a large ligand, or was on Mo or a compound.", "That check is of clean faces. Among spectators only two values were checked, water's binding among O on Ru and CO's barrier to burning among O on Rh (with 0.44 of a layer, against the measured 0.5), and the mean absolute error was 0.18 eV (20% of the mean size) in rev-vdW-DF2, 0.33 (37%) in r²SCAN+rVV10, 0.18 (21%) in optB88-vdW and 0.27 (30%) in RPBE. These are too few for a pass.", "A lower arrangement may exist. A fragment that is no step's reactant has seldom had such a start.", "Of 161 random states and tops on covered faces, a search twice as long from another seed found one lower by over 0.1 eV for 29 (18%), by 1.12 eV at most, and only a higher one for 25. It found one for 1 of the 2 that had none.", "In 14 random cases with no spin in the narrower cells, VASP's r²SCAN+rVV10 gave the saddles' heights over their two ends within 0.008 eV of this program's on average (1.0% of their mean size), and 0.04 eV at worst."], "search": "The learned potential PET-MAD relaxed 56 starts, and then 32 changes to the lowest. The starts brought the free molecule down onto the layer or into a hole in it, or took its poses from the clean face, so a lower form may lie behind a barrier. Some were set aside, as it bonded to a spectator (12 starts); it broke up (6 starts); a spectator rose out of contact with the slab (2 starts). Another learned potential relaxed the lowest again. DFT relaxed 5 of the proposed structures. The given state is from one that was taken from the path of a step.", "reaction": "Si3H8(g) → Si3H8*", "its_energy_eV": {"covered": {"rev-vdW-DF2": -0.86, "r²SCAN+rVV10": -1.06, "optB88-vdW": -0.87, "RPBE": 0.98, "range": "2.04 eV, 216% of their mean size (0.20 eV without RPBE)", "signs": "differ, but only by RPBE's"}, "clean": {"rev-vdW-DF2": -3.47, "r²SCAN+rVV10": -4.01, "optB88-vdW": -3.15, "RPBE": -2.1}}, "rise_from_the_clean_face_eV": {"rev-vdW-DF2": 2.61, "r²SCAN+rVV10": 2.95, "optB88-vdW": 2.28, "RPBE": 3.08, "range": "0.80 eV, 29% of their mean size (0.67 eV without RPBE)", "signs": "agree"}, "entrance": "PET-MAD pressed the molecule through the layer onto the slab and lifted it off in several ways, and DFT relaxed only the highest point of the lowest one or two, with the height of its centre held and springs that keep its bonds from stretching far, which can raise it. A point whose layer then moved by over 0.8 Å is passed over, so the easiest way in may be lower. It lay 6.1 Å from the slab, and at -0.22 eV against the free molecule in rev-vdW-DF2. So no clear barrier over the gas was seen, but the potential may hide one further in. The layer moved by up to 0.5 Å in that relaxation, so a point further in may lie higher.", "in_rev-vdW-DF2": {"bonded": "Si to 1 Co and 1 Si; H to 1 Co", "bonded_on_the_clean_face": "Si to 1 Co; H to 1 Co (×3); Si to 1 Co and 1 Si (×2)", "bonds_to_the_slab_Å": {"Si1–Co(s)": [2.3], "Si1–Si(s)": [2.73], "H4–Co(s)": [1.52]}, "own_bonds_Å": {"Si1–H2": 1.5, "Si1–H3": 1.52, "Si1–H4": 1.76, "Si1–Si5": 2.41, "Si5–H6": 1.5, "Si5–H7": 1.51, "Si5–Si8": 2.35, "Si8–H9": 1.5, "Si8–H10": 1.5, "Si8–H11": 1.5}, "bader_charge_e": -0.18, "bader_charges_e": {"Si1": 1.73, "Si5": 1.17, "Si8": 1.82}, "work_function_eV": {"the_layer_alone": 2.56, "with_it": 3.08}, "wavenumbers_cm-1": "49 62 93 107 138 147 179 245 278 340 372 424 460 476 528 638 675 718 745 820 854 905 921 922 971 1858 1996 2078 2094 2120 2126 2127 2144", "to_the_nearest_spectators_Å": ["H4–H(l) 1.90", "Si5–H(l) 2.62", "H2–C(l) 2.62"], "structure_Å": "Si1 0.00 0.00 2.04; H2 -1.20 -0.88 2.24; H3 1.15 -0.96 2.27; H4 0.25 1.60 1.36; Si5 0.11 0.74 4.33; H6 0.80 2.03 4.69; H7 -1.22 0.82 5.03; Si8 1.27 -0.97 5.45; H9 2.61 -1.23 4.83; H10 1.50 -0.68 6.90; H11 0.49 -2.25 5.37; Si(s) 1.07 -1.06 -0.24; Co(s) 0.04 1.02 -0.02; H(l) 1.14 3.18 1.91; H(l) 2.34 0.98 2.97; C(l) -2.46 -3.12 2.72"}, "notes": ["Some of the clean face's values are from a cell of another width."], "doubts": ["Some of these results are doubtful; see the notes after them."], "notes_on_the_results": {"doubts": ["On PET-MAD 20 of 56 starts of Si3H8* broke up, so it may split where it reaches the slab, as most of those starts put it in a ready hole in the layer. Its state is only the lowest that stayed whole.", "In rev-vdW-DF2 2 of 4 starts of Si3H8* on the clean face didn't stay as they were. The lowest of those became SiH3SiH2SiH2* + H*, 0.19 eV above the given state, which may be short-lived.", "On PET-MAD 58 of 112 starts of Si3H8* on the clean face broke up, so it may split as it lands. Its state is only the lowest that stayed whole."]}, "run_times": ["a search for a fragment's layers with the learned potential PET-MAD (248 atoms): 10,028 s on 16 vCPUs (AMD EPYC).", "anneals by molecular dynamics, and relaxations with a learned potential, and not DFT (203 atoms): 44 s on one shared H100.", "relaxations with a learned potential, and not DFT, 2 runs (203 to 214 atoms): 2 s each on one shared H100.", "rev-vdW-DF2 relaxation of a slab in our DFT code, 9 runs (203 to 214 atoms): 309 to 977 s each on 16 vCPUs (AMD EPYC, Intel Xeon).", "rev-vdW-DF2 single point on a slab in our DFT code, with a search for lower electronic states, 5 runs (203 to 214 atoms): 77 to 4,080 s each on 16 vCPUs (AMD EPYC, Intel Xeon).", "a search for a fragment's poses with the learned potential PET-MAD (139 atoms): 1,536 s on 16 vCPUs (AMD EPYC).", "a search for a fragment's poses among spectators with the learned potential PET-MAD (214 atoms): 3,127 s on 16 vCPUs (AMD EPYC).", "r²SCAN+rVV10 single point on a slab in our DFT code, with a search for lower electronic states, 3 runs (203 to 214 atoms): 268 to 1,058 s each on 16 vCPUs (AMD EPYC, Intel Xeon).", "optB88-vdW single point on a slab in our DFT code, with a search for lower electronic states, 3 runs (203 to 214 atoms): 89 to 211 s each on 16 vCPUs (AMD EPYC, Intel Xeon).", "RPBE single point on a slab in our DFT code, with a search for lower electronic states, 3 runs (203 to 214 atoms): 59 to 136 s each on 16 vCPUs (AMD EPYC, Intel Xeon).", "rev-vdW-DF2 force constants of an adsorbate by finite differences in our DFT code, 2 runs (214 atoms): 1,185 to 1,278 s each on 16 vCPUs (AMD EPYC, Intel Xeon).", "rev-vdW-DF2 relaxation with a molecule's height held in our DFT code, with the learned potential PET-MAD choosing the steps, 2 runs (214 atoms): 383 to 583 s each on 16 vCPUs (Intel Xeon)."]}